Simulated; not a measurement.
{"formula": "Sr3Te2S", "space_group": "I4/mmm", "property": "point defect", "of": {"defect": "Te vacancy"}, "method": {"name": "DD-RSH-CAM supercell at one k-point, with the atoms held where r²SCAN+rVV10 left them after a search in PBEsol, and corrected for its size", "program": "VASP 6.6.1, with our DFT code for the band gap and the permittivities, and pydefect 0.10.1 for the correction", "known_error": "Seven anion vacancies' levels were 0.2 eV from measured ones on average."}, "notes": ["Charges from +2 to 0 were calculated, in a supercell of 54 atoms whose images lie 13.7 Å apart. There, at one mean-value k-point, away from Γ, VASP relaxed seven defect structures with PBEsol, and then, with r²SCAN+rVV10, the best at each charge that the defect held. A relaxation stops, often at its first step in the second functional, once it is predicted to gain under 4 meV more in the first or 8 meV in the second, and that gain is counted. One that runs out of steps may have up to 50 meV left. The size correction (after Kumagai and Oba) uses a static permittivity of 10.3 to 15.3 by axis.", "The remaining notes are on the crystal's structure and ground state.", "The gap in r²SCAN+rVV10 is typically 20 to 30% too narrow, by our tests.", "With spin–orbit coupling a gap in r²SCAN+rVV10 is usually too narrow, so it needn't be nearer the real one than the gap without."], "caution": "Some of these results are doubtful; see the notes after them.", "structure": {"cell": {"a": 4.589, "c": 19.305}, "sites": [["Sr", "2a", 0, 0, 0], ["Sr", "4e", 0, 0, 0.3433], ["Te", "4e", 0, 0, 0.168], ["S", "2b", 0, 0, 0.5]], "relaxed_in": "r²SCAN+rVV10", "starting_structure": "a calculated one from the Alexandria database"}, "values": {"host_band_gap_eV": 3.03, "stable_charges": [2, 1, 0], "further_charges_may_be_stable": true, "transition_levels": [{"charges": "+2/+1", "above_valence_band_eV": 1.36, "below_conduction_band_eV": 1.67}, {"charges": "+1/0", "above_valence_band_eV": 2.36, "below_conduction_band_eV": 0.67}]}, "ground_state": {"method": "r²SCAN+rVV10", "program": "our DFT code", "energy_above_hull_meV_per_atom": 64, "magnetic_order": "none"}, "notes_on_the_results": {"notes": ["VASP then ran DD-RSH-CAM on three of the defect's structures and on the perfect cell, with the atoms held. Those are the states that were stable in r²SCAN or might become so, and the hybrid hasn't tested any other charge. The valence-band top is the perfect cell's highest level, moved by r²SCAN's step from its k-point to the true top, and the gap of 3.0 eV is DD-RSH-CAM's by our DFT code. These values leave out spin–orbit coupling, which narrows the ground state's gap by 0.26 eV. DD-RSH-CAM's share of exact exchange falls from 100% at short range to 20% at long range, which is the inverse of the crystal's electronic permittivity, and is half way between at 0.4 Å.", "As the Fermi level rises through the gap, the defect's charge goes from +2 to +1, then 0. (+2/+1) lies 1.36 eV above the valence-band top and 1.67 eV below the conduction-band bottom. (+1/0) lies 2.36 eV above the valence-band top and 0.67 eV below the conduction-band bottom. No negative state was found to be stable in the gap.", "Counting from the valence-band top, the study from r²SCAN+rVV10's energies, in HSE06's gap of 2.5 eV, has (+2/+1) at 0.92 eV; (+1/0) at 2.05 eV. That puts (+2/+1) 1.58 eV and (+1/0) 0.45 eV below HSE06's conduction-band bottom.", "At a charge of +2, its 6 nearest Sr (at first 3.24 to 3.38 Å away) move about 0.15 Å outwards. At a charge of +1, with one unpaired electron and 54% of the atoms' spin on five Sr, its 6 nearest Sr (at first 3.24 to 3.38 Å away) move by under 0.05 Å on average. At a charge of 0, its 6 nearest Sr (at first 3.24 to 3.38 Å away) move about 0.1 Å inwards.", "No run was made at a negative charge, since the search stops where PBEsol shows no level of the defect's own for more electrons, so such a state isn't ruled out.", "The study in r²SCAN has these doubts, which the hybrid hasn't tested. With the Fermi level at the valence-band top, S on Te's site and a distant vacancy of S together cost 0.5 eV less, so there this vacancy may turn into such a pair."]}, "run_times": {"this_property": ["Our DFT code, r²SCAN DFPT permittivity and Born charges with their ground state (6 atoms, 72 k-points, further k-points of its own for the field's response): 47 s on 4 vCPUs (Intel Xeon).", "Our DFT code, RPA@r²SCAN dielectric matrix at one q-point with its ground state (6 atoms, 9 k-points, 848 empty bands, 150 eV screening cutoff): 35 s on 16 vCPUs (Intel Xeon).", "Our DFT code, DD-RSH-CAM single point (6 atoms, 75 k-points): 43 s on 16 vCPUs (Intel Xeon).", "Our DFT code, DD-RSH-CAM's screened stand-in single point with band energies (6 atoms, 75 k-points, bands at 3 k-points): 60 s on 16 vCPUs (Intel Xeon).", "Our DFT code, r²SCAN single point, 2 runs (6 atoms): 5 s (75 k-points) and 7 s (243 k-points) on 4 vCPUs (AMD EPYC).", "Our DFT code, r²SCAN single point with band energies, 4 runs (6 atoms): from 5 s (75 k-points, bands at 6 k-points) to 10 s (75 k-points, bands at 50 k-points) on 4 vCPUs, summing to 30 s.", "Our DFT code, HSE06 single point with band energies (6 atoms, 75 k-points, bands at 3 k-points): 66 s on 16 vCPUs (Intel Xeon).", "Our DFT code, r²SCAN DFPT Γ-point phonons, permittivity and Born charges with their ground state (6 atoms, 72 k-points, further k-points of its own for the field's response): 26 s on 16 vCPUs (Intel Xeon).", "pydefect, finite-size charge corrections, 8 runs: 2 s each on 4 vCPUs (AMD EPYC), summing to 16 s.", "Its runs, timed or not, include those on the perfect crystal, and the semilocal search for the defect's structures."]}}